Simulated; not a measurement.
{"series": "Core levels after a step on W(110), with half a layer of O in threefold hollows (2×1): M(NMe₂)₄ dissociates at its bond to NMe₂", "what_changes": "the central atom M", "about": "These values are gathered from the members' own records, and the series may have further members that aren't given here. A pair of members is compared in the methods that have both. The methods disagree on it if two put it in opposite orders, each by more than any stated margin, and it's otherwise too close to tell if one is within that margin. Signs are counted likewise. A percentage is null where the mean size is within the margin. Agreement between methods doesn't show that they're right.", "quantities": [{"quantity": "N 1s binding energy from the Fermi level, in eV", "methods_and_checks": ["Plane-wave PAW DFT in VASP 6.6.1, as the difference of total energies with and without a core hole, corrected on a surface for the hole's periodic images. Each functional takes the same structure, which r²SCAN+rVV10 in our DFT code relaxed, mostly from a learned potential's proposal. Each element's binding energies are tied to one measured line, so the functionals' agreement on their size shows little, and it's their changes between members that test them. The runs have a frozen core, and on our test molecules r²SCAN's 2p shifts of Al, Si, P and S were on average 6 to 7% larger than all-electron PySCF's, by up to 0.6 eV, and some metals' were off by as large a share or more. A small shift whose initial- and final-state parts nearly cancel can be off by a larger one. A member with unlike atoms of an element gives the sort that its note names. Unless the quantity names an element, that atom can be of another element from one member to the next, as the one that binds comes first. Outside metals each face has its own zero, its vacuum level, so a change of binding energy between faces includes that of their potentials, and spectra wouldn't show it as it stands. Members can differ in their site and coverage, and their own records have the known errors."], "members": [{"member": "Hf", "note": "1s of N in C2H6N, bonded to 2 C, and to 2 W of the surface; its sort is unchecked against measurements", "r²SCAN": 398.47, "RPBE": 398.56, "PBEsol": 398.71}, {"member": "Ti", "note": "1s of N in C2H6N, bonded to 2 C, and to 2 W of the surface; its sort is unchecked against measurements", "r²SCAN": 398.45, "RPBE": 398.56, "PBEsol": 398.71}], "agreement": {"margin": 0.1, "all methods": {"on_each_member's_sign": {"agree": 2, "disagree": 0}, "on_each_pair's_order": {"agree": 0, "disagree": 0, "too_close_to_tell": 1}}, "RPBE against r²SCAN": {"on_each_member's_sign": {"agree": 2, "disagree": 0}, "on_each_pair's_order": {"agree": 0, "disagree": 0, "too_close_to_tell": 1}, "mean_difference": 0.1, "mean_absolute_difference_as_percent_of_the_mean_size": 0.0, "mean_absolute_difference_in_changes_between_members_as_percent_of_their_mean_size": null}, "PBEsol against r²SCAN": {"on_each_member's_sign": {"agree": 2, "disagree": 0}, "on_each_pair's_order": {"agree": 0, "disagree": 0, "too_close_to_tell": 1}, "mean_difference": 0.25, "mean_absolute_difference_as_percent_of_the_mean_size": 0.1, "mean_absolute_difference_in_changes_between_members_as_percent_of_their_mean_size": null}}}, {"quantity": "C 1s binding energy from the Fermi level, in eV", "methods_and_checks": ["Plane-wave PAW DFT in VASP 6.6.1, as the difference of total energies with and without a core hole, corrected on a surface for the hole's periodic images. Each functional takes the same structure, which r²SCAN+rVV10 in our DFT code relaxed, mostly from a learned potential's proposal. Each element's binding energies are tied to one measured line, so the functionals' agreement on their size shows little, and it's their changes between members that test them. The runs have a frozen core, and on our test molecules r²SCAN's 2p shifts of Al, Si, P and S were on average 6 to 7% larger than all-electron PySCF's, by up to 0.6 eV, and some metals' were off by as large a share or more. A small shift whose initial- and final-state parts nearly cancel can be off by a larger one. A member with unlike atoms of an element gives the sort that its note names. Unless the quantity names an element, that atom can be of another element from one member to the next, as the one that binds comes first. Outside metals each face has its own zero, its vacuum level, so a change of binding energy between faces includes that of their potentials, and spectra wouldn't show it as it stands. Members can differ in their site and coverage, and their own records have the known errors."], "members": [{"member": "Hf", "note": "1s of C in C2H6N, bonded to 3 H and N; its sort is unchecked against measurements", "r²SCAN": 285.24, "RPBE": 285.26, "PBEsol": 285.21}, {"member": "Ti", "note": "1s of C in C2H6N, bonded to 3 H and N; its sort is unchecked against measurements", "r²SCAN": 285.24, "RPBE": 285.28, "PBEsol": 285.23}], "agreement": {"margin": 0.1, "all methods": {"on_each_member's_sign": {"agree": 2, "disagree": 0}, "on_each_pair's_order": {"agree": 0, "disagree": 0, "too_close_to_tell": 1}}, "RPBE against r²SCAN": {"on_each_member's_sign": {"agree": 2, "disagree": 0}, "on_each_pair's_order": {"agree": 0, "disagree": 0, "too_close_to_tell": 1}, "mean_difference": 0.03, "mean_absolute_difference_as_percent_of_the_mean_size": 0.0, "mean_absolute_difference_in_changes_between_members_as_percent_of_their_mean_size": null}, "PBEsol against r²SCAN": {"on_each_member's_sign": {"agree": 2, "disagree": 0}, "on_each_pair's_order": {"agree": 0, "disagree": 0, "too_close_to_tell": 1}, "mean_difference": -0.02, "mean_absolute_difference_as_percent_of_the_mean_size": 0.0, "mean_absolute_difference_in_changes_between_members_as_percent_of_their_mean_size": null}}}, {"quantity": "shift from the substrate's own line, of a surface atom that the species has changed, in eV", "methods_and_checks": ["Plane-wave PAW DFT in VASP 6.6.1, as the difference of total energies with and without a core hole, corrected on a surface for the hole's periodic images. Each functional takes the same structure, which r²SCAN+rVV10 in our DFT code relaxed, mostly from a learned potential's proposal. Each element's binding energies are tied to one measured line, so the functionals' agreement on their size shows little, and it's their changes between members that test them. The runs have a frozen core, and on our test molecules r²SCAN's 2p shifts of Al, Si, P and S were on average 6 to 7% larger than all-electron PySCF's, by up to 0.6 eV, and some metals' were off by as large a share or more. A small shift whose initial- and final-state parts nearly cancel can be off by a larger one. A member with unlike atoms of an element gives the sort that its note names. Unless the quantity names an element, that atom can be of another element from one member to the next, as the one that binds comes first. Outside metals each face has its own zero, its vacuum level, so a change of binding energy between faces includes that of their potentials, and spectra wouldn't show it as it stands. Members can differ in their site and coverage, and their own records have the known errors."], "members": [{"member": "Hf", "note": "4f7/2 of surface W bonded to O and 10 W, and to N of the species; its sort is unchecked against measurements", "r²SCAN": 0.14, "RPBE": 0.13, "PBEsol": 0.13}, {"member": "Ti", "note": "4f7/2 of surface W bonded to O and 10 W, and to N of the species; its sort is unchecked against measurements", "r²SCAN": 0.14, "RPBE": 0.13, "PBEsol": 0.14}], "agreement": {"margin": 0.1, "all methods": {"on_each_member's_sign": {"agree": 2, "disagree": 0}, "on_each_pair's_order": {"agree": 0, "disagree": 0, "too_close_to_tell": 1}}, "RPBE against r²SCAN": {"on_each_member's_sign": {"agree": 2, "disagree": 0}, "on_each_pair's_order": {"agree": 0, "disagree": 0, "too_close_to_tell": 1}, "mean_difference": -0.01, "mean_absolute_difference_as_percent_of_the_mean_size": 7.1, "mean_absolute_difference_in_changes_between_members_as_percent_of_their_mean_size": null}, "PBEsol against r²SCAN": {"on_each_member's_sign": {"agree": 2, "disagree": 0}, "on_each_pair's_order": {"agree": 0, "disagree": 0, "too_close_to_tell": 1}, "mean_difference": -0.005, "mean_absolute_difference_as_percent_of_the_mean_size": 3.6, "mean_absolute_difference_in_changes_between_members_as_percent_of_their_mean_size": null}}}]}